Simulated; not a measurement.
{"formula": "Si", "space_group": "Cmcm", "property": "point defect", "of": {"defect": "C on Si's site", "site": ["Si", "8f", 0, 0.0287, 0.0906]}, "method": {"name": "r²SCAN supercell at one k-point, searched from several starting structures in PBEsol, corrected for its size, and set against HSE06's band edges", "program": "VASP 6.6.1, with our DFT code for the band edges and the permittivity, and pydefect 0.10.1 for the correction", "known_error": "This sort of defect wasn't checked systematically, but donors' levels deeper than 0.1 eV were 0.4 eV from measured ones on average, and anion vacancies' 0.6 eV; formation energies were 0.5 eV off for Schottky and Frenkel pairs, nearly all in halides, and a like calculation of neutral oxygen vacancies was 0.8 eV off."}, "caution": "Some of these results are doubtful; see the notes after them.", "structure": {"cell": {"a": 3.83, "b": 10.719, "c": 12.685}, "sites": [["Si", "8f", 0, 0.0287, 0.0906], ["Si", "8f", 0, 0.2427, 0.0549], ["Si", "8f", 0, 0.4287, 0.1573]], "relaxed_in": "r²SCAN", "starting_structure": "a calculated one from the Materials Project"}, "values": {"host_band_gap_eV": 1.03, "stable_charges": [0], "transition_levels": [], "formation_energy_with_fermi_level_at_valence_band_top_eV": {"0": 2.17, "-1": 3.61}, "formation_energy_with_fermi_level_in_mid_gap_eV": 2.17, "growth_for_these_energies": {"favours_the_defect": "most", "chemical_potentials_from_elements_at_0_K_eV": {"C": -0.71, "Si": 0.11}, "in_equilibrium_with": ["solid SiC from the Materials Project"]}}, "ground_state": {"method": "r²SCAN", "program": "our DFT code", "energy_above_hull_meV_per_atom": 110, "magnetic_order": "none"}, "notes_on_the_results": {"notes": ["Charges from +2 to −2 were calculated, in a supercell of 60 atoms whose images lie 10.7 Å apart. There, at one mean-value k-point, away from Γ, VASP relaxed 15 defect structures with PBEsol, and then, with r²SCAN, the best at each charge that the defect held. A relaxation stops, often at its first step in the second functional, once it is predicted to gain under 4 meV more in the first or 8 meV in the second, and that gain is counted. One that runs out of steps may have up to 50 meV left. The size correction (after Kumagai and Oba) uses a static permittivity of 10.4 to 12.9 by axis. Of three sites it is on the one that is lowest at a charge of 0, by 0.22 and 0.31 eV in PBEsol. Its other charges were started only there, and on another site its levels may differ.", "Aligned by the mean electrostatic potential, HSE06's valence-band top lies 0.24 eV below r²SCAN's, and its conduction-band bottom 0.08 eV above r²SCAN's, whose gap is 0.71 eV with the supercell's settings. Unless it is said below, a deep level stays put while those edges move, so its depth changes by that edge's shift.", "The defect is neutral at every Fermi level, with no level in the gap. No negative state was found to be stable in the gap (though the crossing (0/−1) lies only 0.40 eV inside the conduction band).", "At a charge of 0, it has 4 Si at 2.00 Å, where Si had 4 Si at 2.34 to 2.38 Å.", "This form of Si lies 0.11 eV per atom above the element's lowest. Its atoms come from and go to the crystal itself, so that is their chemical potential, in any competing compound too.", "With the Fermi level at the valence-band top, the formation energy is 5.30 eV at a charge of −2. By these runs that charge is never stable, and in a larger cell the defect may not keep it.", "At a charge of −1, where it isn't stable, the last carriers may be the band's own, which only so small a cell holds near the defect. Only the nearest neighbours are listed, so longer bonds may be left out.", "The remaining notes are on the crystal's structure and ground state.", "Another structure of this formula, a measured one (COD 4104917) in space group Fd-3m, lies 110 meV per atom below the crystal.", "At its size, the gap in r²SCAN is typically 20 to 40% too narrow, by our tests, and can be under half the real one."]}, "run_times": {"this_property": ["Our DFT code, r²SCAN single point (12 atoms, 40 k-points): 6 s on 4 vCPUs (AMD EPYC).", "Our DFT code, HSE06 single point with band energies (12 atoms, 96 k-points, bands at 2 k-points): 2.2 min on 16 vCPUs (AMD EPYC).", "Our DFT code, r²SCAN single point with band energies (12 atoms, 96 k-points, bands at 4 k-points): 9 s on 4 vCPUs (AMD EPYC).", "Our DFT code, r²SCAN DFPT Γ-point phonons, permittivity and Born charges with their ground state (12 atoms, 180 k-points, 640-point k-mesh for the density and further k-points of its own for the field's response): 2.1 min on 16 vCPUs (AMD EPYC).", "pydefect, finite-size charge corrections, 14 runs: 2 to 3 s each on 4 vCPUs (Intel Xeon), summing to 29 s.", "Its runs, timed or not, include those on the perfect crystal, and any on an element, but not those behind its hull of competing phases."]}}